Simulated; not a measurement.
{"formula": "HfTiCSe", "space_group": "P-6m2", "property": "orbital make-up of the electronic states", "method": {"name": "r²SCAN, with Löwdin's projections of the states", "program": "our DFT code", "known_error": "In our tests on 61 crystals, our DFT code and VASP agreed within 0.05 eV on a centre and 1 point on a share nine times in ten, but another choice of orbitals often changes a share by 10 to 60% of itself, and typically moves a centre by 0.1 eV, or by 0.3 for an early metal's d and 0.7 for a metal's p."}, "notes": ["Our DFT code projects the states on free atoms' orbitals, made orthogonal by Löwdin's method, and our own script averages over energy, so counts and shares are approximate.", "A shell's centre is the mean energy of the middle 80% of its filled states, over all its element's atoms, and its marks are the means around their 10% and 90% points. Its count includes its share of the bonds, so a formally empty shell has one too.", "Energies are from the Fermi level, and states are counted down to −17 eV. A shell may have gaps between its marks, so its centre is a mean and needn't be a level. Weight in a distant band can pull a mark far out, and the centre too.", "Densities of states are of both spins, and are converged to about 5%, except beside narrow peaks and in dips. Those at the Fermi level are averaged over about 0.1 eV, so beside a steep edge they take in its tail.", "The rest of the states lies in shells that aren't named, such as most elements' outer s, or in no orbital, as between the atoms. Most metals' empty p shells aren't projected on, so their neighbours' counts and shares take in part of that weight.", "These states are calculated without spin–orbit coupling, which would split Hf 5d and Se 4p."], "values": {"filled_shells": {"Hf 5d": {"electrons_per_atom": 3.0, "centre_eV": null, "lower_mark_eV": null, "upper_mark_eV": -0.8}, "Ti 3d": {"electrons_per_atom": 2.8, "centre_eV": -2.9, "lower_mark_eV": -7.4, "upper_mark_eV": -0.5}, "C 2p": {"electrons_per_atom": 3.4, "centre_eV": -3.75, "lower_mark_eV": -5.5, "upper_mark_eV": -2.8}, "Se 4p": {"electrons_per_atom": 4.6, "centre_eV": -4.81, "lower_mark_eV": -6.8, "upper_mark_eV": -2.5}}, "states_at_the_fermi_level_per_eV_per_atom": 0.23, "mean_states_per_eV_per_atom_in_ranges_from_the_fermi_level": {"−1.5 to 0 eV": 0.3, "−0.3 to 0 eV": 0.19, "0 to 0.3 eV": 0.29, "0 to 1.5 eV": 0.47}, "shares_at_the_fermi_level_percent": {"Ti 3d": 62, "Hf 5d": 29, "Se 4p": 3, "C 2p": 3, "the rest": 3}, "states_at_the_fermi_level_per_eV_per_atom_of_its_element": {"Hf 5d": 0.27, "Ti 3d": 0.56, "C 2p": 0.027, "Se 4p": 0.028}}, "structure": {"cell": {"a": 3.361, "c": 12.006}, "sites": [["Hf", "2g", 0, 0, 0.3374], ["Ti", "2h", "1/3", "2/3", 0.1494], ["C", "2i", "2/3", "1/3", 0.2391], ["Se", "1a", 0, 0, 0], ["Se", "1d", "1/3", "2/3", 0.5]], "relaxed_in": "r²SCAN", "starting_structure": "a calculated one from the Open Quantum Materials Database"}, "ground_state": {"method": "r²SCAN", "program": "our DFT code", "energy_above_hull_meV_per_atom": 15, "magnetic_order": "none"}, "notes_on_the_results": {"notes": ["Part of Hf 5d lies far down, among the s bands, which pull its lower mark down to −10.5 eV, and can pull its centre too, which comes out at −4.07 eV, so neither is given as a value.", "Within 1.5 eV of the Fermi level the density of states, per eV and atom and averaged over about 0.1 eV, is highest (0.87) at the upper end of that range. Within 1.5 eV of the Fermi level it is lowest (0.18) at −0.25 eV."]}, "run_times": {"this_property": ["Our DFT code, r²SCAN single point with density of states (8 atoms, 432 k-points, 2,904-point k-mesh for the density of states): 2.4 min on 4 vCPUs (Intel Xeon)."]}}